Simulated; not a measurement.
{"formula": "La2Pd3Zn4Al", "space_group": "P-4m2", "property": "orbital make-up of the electronic states", "method": {"name": "r²SCAN, with Löwdin's projections of the states", "program": "our DFT code", "known_error": "In our tests on 61 crystals, our DFT code and VASP agreed within 0.05 eV on a centre and 1 point on a share nine times in ten, but another choice of orbitals often changes a share by 10 to 60% of itself, and typically moves a centre by 0.1 eV, or by 0.3 for an early metal's d and 0.7 for a metal's p."}, "notes": ["Our DFT code projects the states on free atoms' orbitals, made orthogonal by Löwdin's method, and our own script averages over energy, so counts and shares are approximate.", "A shell's centre is the mean energy of the middle 80% of its filled states, over all its element's atoms, and its marks are the means around their 10% and 90% points. Its count includes its share of the bonds, so a formally empty shell has one too.", "In our tests against measurement (in arXiv:1505.05245 and arXiv:2007.11150), r²SCAN put the d states of Zn and Cd 1.6 to 3.2 eV too high.", "Energies are from the Fermi level, and states are counted down to −12 eV, or −17 for La 5d, Zn 3d and Al 3p. A shell may have gaps between its marks, so its centre is a mean and needn't be a level. Weight in a distant band can pull a mark far out, and the centre too.", "Densities of states are of both spins, and are converged to about 5%, except beside narrow peaks and in dips. Those at the Fermi level are averaged over about 0.1 eV, so beside a steep edge they take in its tail.", "The rest of the states lies in shells that aren't named, such as most elements' outer s, or in no orbital, as between the atoms. Most metals' empty p shells aren't projected on, so their neighbours' counts and shares take in part of that weight.", "The d shell of La is wide enough to take in part of the neighbours' states, so its weight in the filled states and at the Fermi level can be too high.", "The f shell of La is empty in the free atom, so its count is mixed in from other states, and its weight in the filled states and at the Fermi level depends much on the projection."], "structure": {"cell": {"a": 4.153, "c": 11.263}, "sites": [["La", "2g", 0, 0.5, 0.2532], ["Pd", "1a", 0, 0, 0], ["Pd", "2g", 0, 0.5, 0.635], ["Zn", "1c", 0.5, 0.5, 0.5], ["Zn", "1d", 0, 0, 0.5], ["Zn", "2g", 0, 0.5, 0.8644], ["Al", "1b", 0.5, 0.5, 0]], "relaxed_in": "r²SCAN", "starting_structure": "a calculated one from the Alexandria database"}, "values": {"filled_shells": {"La 5d": {"electrons_per_atom": 2.3, "centre_eV": -2.33, "lower_mark_eV": -5.8, "upper_mark_eV": -0.3}, "La 4f": {"electrons_per_atom": 0.2, "centre_eV": -1.77, "lower_mark_eV": -4.7, "upper_mark_eV": -0.2}, "Pd 4d": {"electrons_per_atom": 9.4, "centre_eV": -3.29, "lower_mark_eV": -4.7, "upper_mark_eV": -2.2}, "Zn 3d": {"electrons_per_atom": 10.0, "centre_eV": -7.4, "lower_mark_eV": -7.7, "upper_mark_eV": -7.1}, "Al 3p": {"electrons_per_atom": 2.7, "centre_eV": -2.64, "lower_mark_eV": -6.1, "upper_mark_eV": -0.3}}, "states_at_the_fermi_level_per_eV_per_atom": 0.52, "mean_states_per_eV_per_atom_in_ranges_from_the_fermi_level": {"−1.5 to 0 eV": 0.44, "−0.3 to 0 eV": 0.5, "0 to 0.3 eV": 0.57, "0 to 1.5 eV": 0.59}, "shares_at_the_fermi_level_percent": {"La 5d": 35, "Al 3p": 13, "Pd 4d": 9, "La 4f": 4, "Zn 3d": 1, "the rest": 38}, "states_at_the_fermi_level_per_eV_per_atom_of_its_element": {"La 5d": 0.92, "La 4f": 0.11, "Pd 4d": 0.16, "Zn 3d": 0.009, "Al 3p": 0.66}}, "ground_state": {"method": "r²SCAN", "program": "our DFT code", "energy_above_hull_meV_per_atom": 58, "magnetic_order": "none"}, "notes_on_the_results": {"notes": ["Within 1.5 eV of the Fermi level the density of states, per eV and atom and averaged over about 0.1 eV, is highest (0.70) at +0.75 eV. It stays above half of that from −0.97 to +1.43 eV. Within 1.5 eV of the Fermi level it is lowest (0.30) at the upper end of that range."]}, "run_times": {"this_property": ["Our DFT code, r²SCAN single point with density of states (10 atoms, 324 k-points, 1,536-point k-mesh for the density of states): 39 s on 16 vCPUs (AMD EPYC)."]}}